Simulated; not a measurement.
{"formula": "YFeC2", "space_group": "Amm2", "property": "altermagnetism and spin splitting", "method": {"name": "r²SCAN", "program": "dft", "known_error": "Its classing of a given order agreed with a second analysis for all 137 antiferromagnets in our tests, so it is as sure as the calculated order and structure."}, "notes": ["In the calculated order, spins are opposed in half of the Fe–Fe pairs at 3.71 Å and in all at 3.74 Å. The real crystal's pattern can be another.", "The remaining notes are on the crystal's structure and ground state.", "r²SCAN puts the magnetic metals Cr, Fe and Co too low in energy beside many of their compounds, so one that has been made can seem unstable, most of all where that element is among its competing phases.", "r²SCAN can give a metal moments that are too large, or that the real one lacks, and can choose the wrong order."], "caution": "The crystal's structure or ground state is in some doubt; see the notes after the results.", "structure": {"cell": {"a": 3.745, "b": 4.521, "c": 5.886}, "sites": [["Y", "2a", 0, 0, 0], ["Fe", "2b", 0.5, 0, 0.4066], ["C", "4e", 0.5, 0.1562, 0.7169]], "relaxed_in": "r²SCAN", "starting_structure": "a calculated one from the Open Quantum Materials Database"}, "values": {"is_altermagnet": false, "largest_spin_moment_within_a_sphere_μB": 1.8}, "ground_state": {"method": "r²SCAN", "program": "dft", "energy_above_hull_meV_per_atom": 28, "magnetic_order": "antiferromagnetic"}, "notes_on_the_results": {"notes": ["It isn't an altermagnet, since a translation takes one spin's atoms to the other's, which makes the two spins' bands the same at every k-point. None of the orders that were searched is one.", "The remaining notes are on the crystal's structure and ground state.", "In its magnetic order, a distortion shifts atoms by up to 0.03 Å, which is averaged out in the structure that is given."]}}